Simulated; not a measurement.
{"formula": "MoRu3", "space_group": "P-6m2", "property": "relaxed structure and formation energy", "method": {"name": "r²SCAN", "program": "dft", "known_error": "On alloys and other crystals with few anions or none in our tests, it missed measured formation enthalpies by 0.05 eV per atom and volumes by 1.5% on average. Its competing phases and elements may have used one too. Put on one zero, their energies agreed within 0.13 meV per atom in nine of ten, but about one magnetic run in fifty ended in another state."}, "notes": ["A learned potential took the relaxation's first steps, and DFT finished it. No distortion of lower symmetry was looked for, except any that an order of spins or orbitals brings, so the crystal may be unstable against one.", "The hull is built from a list of measured and predicted phases of these elements, in the same method. Most of those were relaxed by a learned potential and then loosely by DFT, which in a few left the potential's cell as it was.", "In our tests the cohesive energies of 22 transition metals missed by 0.4 eV per atom on average, and a compound carries its elements' errors in proportion.", "The states at the Fermi level are averaged over about 0.1 eV.", "A label such as Ru1 counts that element's sites, in the structure's order.", "The formation energy is relative to bcc Mo and hcp Ru."], "caution": "Some of these results are doubtful; see the notes after them.", "values": {"formation_energy_eV_per_atom": 0.058, "energy_above_hull_meV_per_atom": 108, "cohesive_energy_eV_per_atom": 6.07, "band_gap_eV": 0.0, "states_at_fermi_level_per_eV_per_atom": 0.97, "unenhanced_sommerfeld_coefficient_mJ_per_K2_per_mol_of_atoms": 2.28, "density_g_per_cm3": 11.82, "volume_Å3_per_atom": 14.02, "magnetic_order": "none", "dimensions_of_bonding": 3, "is_polar": false, "nearest_neighbours_Å": {"Ru–Ru": 2.64, "Mo–Ru": 2.73}, "neighbours": {"Mo": "6 Ru at 2.73 Å and 6 Mo at 2.73 Å [anticuboctahedron]", "Ru1": "12 Ru (6 at 2.64 and 6 at 2.73 Å) [anticuboctahedron]", "Ru2": "9 Ru (3 at 2.64 and 6 at 2.73 Å) and 3 Mo at 2.73 Å [anticuboctahedron]"}, "lowest_mixture_of_other_formulas": [{"formula": "MoRu7", "space_group": "P-3m1", "share_of_atoms": 0.857, "formation_energy_eV_per_atom": -0.035, "structure_is_from": "our own calculations"}, {"formula": "Mo", "share_of_atoms": 0.143}], "energy_above_that_mixture_meV_per_atom": 88}, "structure": {"cell": {"a": 2.729, "c": 8.698}, "sites": [["Mo", "1a", 0, 0, 0], ["Ru", "1b", 0, 0, 0.5], ["Ru", "2h", "1/3", "2/3", 0.2559]], "relaxed_in": "r²SCAN", "before_relaxation": {"source": "an ordered model of a disordered alloy, made by putting other elements into a structure from the Materials Project or the Crystallography Open Database and relaxing it with the learned potential PET-OMat", "space_group": "P-6m2", "cell": {"a": 2.744, "c": 8.748}, "sites": [["Mo", "1a", 0, 0, 0], ["Ru", "1b", 0, 0, 0.5], ["Ru", "2h", "1/3", "2/3", 0.2555]]}}, "notes_on_the_results": {"notes": ["The crystal lies 108 meV per atom above another structure of this formula, one from the Materials Project in space group P6_3/mmc. That structure has a formation energy of −0.050 eV per atom and 14.0 Å³ per atom, and is listed with 8 atoms in its primitive cell. On its own mesh of k-points, that structure's gap is zero in r²SCAN.", "No lower state came from starting with parallel or opposed spins."]}, "run_times": {"relaxation_and_ground_state": ["The learned potential PET-MAD, first guess at the structure, which DFT may not use (4 atoms): 9 s on 4 vCPUs (Intel Xeon).", "r²SCAN single point, 16 runs: from 5 s (4 atoms, 676 k-points, light settings) to 31 s (8 atoms, 392 k-points, spin-polarised, light settings) on 4 vCPUs (AMD EPYC), summing to 3.6 min.", "r²SCAN relaxation (4 atoms, 980 k-points, 5 steps): 8 s on 4 vCPUs (AMD EPYC).", "r²SCAN relaxation (4 atoms, 4,608 k-points, 6 steps): 7 s on 16 vCPUs (AMD EPYC).", "r²SCAN single point with band energies (4 atoms, 980 k-points, bands at 305 k-points): 15 s on 4 vCPUs (AMD EPYC).", "Together these used 19 vCPU-minutes."]}}